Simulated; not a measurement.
{"formula": "La2BiSe", "space_group": "R-3m", "property": "Bader charges", "method": {"name": "r²SCAN+rVV10, with Bader's analysis of the density", "program": "our DFT code", "known_error": "In our tests on over 100 crystals, our DFT code's and VASP's mean charges of an element differed by 0.01 e in the median, and by about 0.3 e at most, in perchlorates, where our DFT code's match a calculation with all the electrons."}, "notes": ["A Bader charge is not an oxidation state: in a salt it's usually smaller, and in an alloy it also counts how the atoms share the space.", "Our own script averages the atoms' charges, and gives any maximum of the density on a bond between two like atoms of a non-metal or metalloid to those atoms.", "Electrons between the atoms, as in an electride, count as an atom's unless the density has a maximum there.", "The values leave out spin–orbit coupling."], "values": {"mean_charges_e": {"La": 1.55, "Bi": -1.6, "Se": -1.49}, "mean_basin_volumes_Å3": {"La": 24.5, "Bi": 44.6, "Se": 34.9}}, "structure": {"cell": {"a": 4.505, "c": 21.919}, "sites": [["La", "6c", 0, 0, 0.2446], ["Bi", "3a", 0, 0, 0], ["Se", "3b", 0, 0, 0.5]], "relaxed_in": "r²SCAN+rVV10", "starting_structure": "a calculated one from the Alexandria database"}, "ground_state": {"method": "r²SCAN+rVV10", "program": "our DFT code", "energy_above_hull_meV_per_atom": 22, "magnetic_order": "none"}, "run_times": {"this_property": ["Our DFT code, r²SCAN+rVV10 single point with Bader charges (4 atoms, 1,728 k-points): 32 s on 4 vCPUs (AMD EPYC)."]}}